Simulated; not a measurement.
{"formula": "HfNbMo", "space_group": "Imma", "property": "orbital make-up of the electronic states", "method": {"name": "r²SCAN, with Löwdin's projections of the states", "program": "our DFT code", "known_error": "In our tests on 61 crystals, our DFT code and VASP agreed within 0.05 eV on a centre and 1 point on a share nine times in ten, but another choice of orbitals often changes a share by 10 to 60% of itself, and typically moves a centre by 0.1 eV, or by 0.3 for an early metal's d and 0.7 for a metal's p."}, "notes": ["Our DFT code projects the states on free atoms' orbitals, made orthogonal by Löwdin's method, and our own script averages over energy, so counts and shares are approximate.", "A shell's centre is the mean energy of the middle 80% of its filled states, over all its element's atoms, and its marks are the means around their 10% and 90% points. Its count includes its share of the bonds, so a formally empty shell has one too.", "Energies are from the Fermi level, and states are counted down to −17 eV. A shell may have gaps between its marks, so its centre is a mean and needn't be a level. Weight in a distant band can pull a mark far out, and the centre too.", "Densities of states are of both spins, and are converged to about 5%, except beside narrow peaks and in dips. Those at the Fermi level are averaged over about 0.1 eV, so beside a steep edge they take in its tail.", "The rest of the states lies in shells that aren't named, such as most elements' outer s, or in no orbital, as between the atoms. Most metals' empty p shells aren't projected on, so their neighbours' counts and shares take in part of that weight.", "These states are calculated without spin–orbit coupling, which would split Hf 5d."], "structure": {"cell": {"a": 5.348, "b": 5.528, "c": 7.633}, "sites": [["Hf", "4e", 0, 0.25, 0.6238], ["Nb", "4a", 0, 0, 0], ["Mo", "4c", 0.25, 0.25, 0.25]], "relaxed_in": "r²SCAN", "starting_structure": "a calculated one from the Alexandria database"}, "values": {"filled_shells": {"Hf 5d": {"electrons_per_atom": 2.8, "centre_eV": -1.25, "lower_mark_eV": -3.2, "upper_mark_eV": -0.2}, "Nb 4d": {"electrons_per_atom": 4.3, "centre_eV": -1.73, "lower_mark_eV": -3.6, "upper_mark_eV": -0.3}, "Mo 4d": {"electrons_per_atom": 5.3, "centre_eV": -1.84, "lower_mark_eV": -3.6, "upper_mark_eV": -0.5}}, "states_at_the_fermi_level_per_eV_per_atom": 0.92, "mean_states_per_eV_per_atom_in_ranges_from_the_fermi_level": {"−1.5 to 0 eV": 1.44, "−0.3 to 0 eV": 1.48, "0 to 0.3 eV": 0.55, "0 to 1.5 eV": 0.54}, "shares_at_the_fermi_level_percent": {"Hf 5d": 41, "Nb 4d": 26, "Mo 4d": 18, "the rest": 14}, "states_at_the_fermi_level_per_eV_per_atom_of_its_element": {"Hf 5d": 1.15, "Nb 4d": 0.73, "Mo 4d": 0.51}}, "ground_state": {"method": "r²SCAN", "program": "our DFT code", "energy_above_hull_meV_per_atom": 5, "magnetic_order": "none"}, "notes_on_the_results": {"notes": ["Within 1.5 eV of the Fermi level the density of states, per eV and atom and averaged over about 0.1 eV, is highest (1.76) at −0.35 eV. It stays above half of that from −2.03 to +0.03 eV, which reaches beyond those 1.5 eV. Within 1.5 eV of the Fermi level it is lowest (0.43) at +0.60 eV."]}, "run_times": {"this_property": ["Our DFT code, r²SCAN single point with density of states (6 atoms, 8×8×8 k-mesh, 15×15×15 k-mesh for the density of states): 23 s on 16 vCPUs (AMD EPYC)."]}}